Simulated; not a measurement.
{"formula": "Y2ScZnN", "space_group": "P4/mmm", "property": "orbital make-up of the electronic states", "method": {"name": "r²SCAN, with Löwdin's projections of the states", "program": "our DFT code", "known_error": "In our tests on 61 crystals, our DFT code and VASP agreed within 0.05 eV on a centre and 1 point on a share nine times in ten, but another choice of orbitals often changes a share by 10 to 60% of itself, and typically moves a centre by 0.1 eV, or by 0.3 for an early metal's d and 0.7 for a metal's p."}, "notes": ["Our DFT code projects the states on free atoms' orbitals, made orthogonal by Löwdin's method, and our own script averages over energy, so counts and shares are approximate.", "A shell's centre is the mean energy of the middle 80% of its filled states, over all its element's atoms, and its marks are the means around their 10% and 90% points. Its count includes its share of the bonds, so a formally empty shell has one too.", "What a shell has below the lowest energy that is counted, as in the 2s bands of N, O and F, is left out, so its count can be short.", "In our tests against measurement (in arXiv:1505.05245 and arXiv:2007.11150), r²SCAN put the d states of Zn and Cd 1.6 to 3.2 eV too high.", "Energies are from the Fermi level, and states are counted down to −12 eV, or −17 for Zn 3d. A shell may have gaps between its marks, so its centre is a mean and needn't be a level. Weight in a distant band can pull a mark far out, and the centre too.", "Densities of states are of both spins, and are converged to about 5%, except beside narrow peaks and in dips. Those at the Fermi level are averaged over about 0.1 eV, so beside a steep edge they take in its tail.", "The rest of the states lies in shells that aren't named, such as most elements' outer s, or in no orbital, as between the atoms. Most metals' empty p shells aren't projected on, so their neighbours' counts and shares take in part of that weight.", "The d shells of Y and Sc are wide enough to take in part of the neighbours' states, so their weight in the filled states and at the Fermi level can be too high."], "values": {"filled_shells": {"Y 4d": {"electrons_per_atom": 2.1, "centre_eV": -1.81, "lower_mark_eV": -4.7, "upper_mark_eV": -0.2}, "Sc 3d": {"electrons_per_atom": 1.7, "centre_eV": -1.89, "lower_mark_eV": -4.7, "upper_mark_eV": -0.3}, "Zn 3d": {"electrons_per_atom": 9.9, "centre_eV": -6.62, "lower_mark_eV": -6.7, "upper_mark_eV": -6.6}, "N 2p": {"electrons_per_atom": 4.2, "centre_eV": -4.04, "lower_mark_eV": -5.1, "upper_mark_eV": -3.1}}, "states_at_the_fermi_level_per_eV_per_atom": 0.75, "mean_states_per_eV_per_atom_in_ranges_from_the_fermi_level": {"−1.5 to 0 eV": 0.64, "−0.3 to 0 eV": 0.57, "0 to 0.3 eV": 0.53, "0 to 1.5 eV": 0.57}, "shares_at_the_fermi_level_percent": {"Y 4d": 59, "Sc 3d": 26, "N 2p": 1, "the rest": 14}, "states_at_the_fermi_level_per_eV_per_atom_of_its_element": {"Y 4d": 1.11, "Sc 3d": 0.97, "Zn 3d": 0.016, "N 2p": 0.025}}, "structure": {"cell": {"a": 4.798, "c": 4.356}, "sites": [["Y", "2e", 0, 0.5, 0.5], ["Sc", "1a", 0, 0, 0], ["Zn", "1c", 0.5, 0.5, 0], ["N", "1b", 0, 0, 0.5]], "relaxed_in": "r²SCAN", "starting_structure": "a calculated one from the Alexandria database"}, "ground_state": {"method": "r²SCAN", "program": "our DFT code", "energy_above_hull_meV_per_atom": 63, "magnetic_order": "none"}, "notes_on_the_results": {"notes": ["Within 1.5 eV of the Fermi level the density of states, per eV and atom and averaged over about 0.1 eV, is highest (1.03) at −0.65 eV. It stays above half of that from −1.23 to −0.43 eV. Within 1.5 eV of the Fermi level it is lowest (0.26) at +1.30 eV."]}, "run_times": {"this_property": ["Our DFT code, r²SCAN single point with density of states (5 atoms, 8×8×8 k-mesh, 2,940-point k-mesh for the density of states): 27 s on 4 vCPUs (AMD EPYC)."]}}